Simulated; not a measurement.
{"formula": "MgH2P2O6·4H2O", "space_group": "P-1", "property": "band gap", "method": {"name": "HSE06, without phonons or spin–orbit coupling, but for the values that name the coupling", "program": "dft"}, "notes": ["Coordinates of k are in the reciprocal axes of the conventional cell."], "structure": {"cell": {"a": 5.077, "b": 6.478, "c": 7.066, "alpha": 112.04, "beta": 98.59, "gamma": 98.15}, "sites": [["Mg", "1a", 0, 0, 0], ["H", "2i", 0.2303, 0.3314, 0.8964], ["H", "2i", 0.2431, 0.4455, 0.1408], ["H", "2i", 0.3136, 0.8692, 0.261], ["H", "2i", 0.372, 0.2892, 0.5696], ["H", "2i", 0.5178, 0.0316, 0.2027], ["P", "2i", 0.0612, 0.6728, 0.5095], ["O", "2i", 0.1381, 0.8358, 0.7358], ["O", "2i", 0.1983, 0.2881, 0.6182], ["O", "2i", 0.2272, 0.3018, 0.021], ["O", "2i", 0.2799, 0.6751, 0.3857], ["O", "2i", 0.3249, 0.9709, 0.1886]], "relaxed_in": "r²SCAN+rVV10", "starting_structure": "a measured one from the Crystallography Open Database"}, "values": {"band_gap_eV": 7.13, "gap_type": "indirect", "valence_top_at": "zone-boundary point k = (0.5, −0.5, 0)", "conduction_bottom_at": "Γ", "least_direct_gap_eV": 7.53, "least_direct_gap_at": "zone-boundary point k = (0.5, −0.5, 0)", "band_gap_with_spin_orbit_eV": 7.13}, "ground_state": {"method": "r²SCAN+rVV10", "program": "dft", "energy_above_hull_meV_per_atom": 37, "band_gap_eV": 5.97, "magnetic_order": "none"}, "notes_on_the_results": {"notes": ["Spin–orbit coupling doesn't change the gap in r²SCAN on this structure, and so is taken not to change HSE06's."], "on_the_method": {"known_error": "In our tests on 19 crystals other than halides to which it gave over 6 eV, HSE06 missed the measured gap, mostly an edge of absorption, by 0.65 eV on average, and was usually too narrow."}}, "run_times": {"this_property": ["HSE06 single point with band energies (23 atoms, 36 k-points, bands at 5 k-points): 17 s on 16 vCPUs (AMD EPYC).", "r²SCAN single point (23 atoms, 45 k-points): 9 s on 4 vCPUs (AMD EPYC).", "r²SCAN single point (23 atoms, 200 k-points): 8 s on 16 vCPUs (AMD EPYC).", "r²SCAN single point with band energies, 2 runs (23 atoms, 45 k-points): 6 s (bands at 31 k-points) and 12 s (bands at 154 k-points) on 16 vCPUs (AMD EPYC).", "r²SCAN+SOC single point with band energies (23 atoms, 45 k-points, with a search for the band edges over many further k-points): 13 s on 16 vCPUs (AMD EPYC).", "Together these used 16 vCPU-minutes.", "Of these, the runs added for a study of the band edges with spin–orbit coupling (methods run: r²SCAN, r²SCAN+SOC) used 11 vCPU-minutes.", "A calculation may also rest on runs that weren't added for it."]}}